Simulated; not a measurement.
{"formula": "C20H12CuN2O4", "space_group": "C2/c", "property": "band gap", "method": {"name": "HSE06, without phonons or spin–orbit coupling", "program": "dft", "known_error": "In our tests on nine magnetic oxides of copper, HSE06's gap was always wider than the measured one, by 1.4 eV on average."}, "notes": ["Excitations within a partly filled d shell can absorb light far below this gap.", "The remaining notes are on the crystal's structure and ground state.", "r²SCAN binds monovalent Cu in oxides too weakly against divalent Cu and the metal, by about 0.1 eV for each Cu atom in our test against measurement. So it makes Cu₂O unstable against CuO and Cu, though the real one is stable.", "r²SCAN+rVV10 can choose the wrong magnetic order, or give one to a crystal that really has none."], "caution": "The crystal's structure or ground state is in some doubt; see the notes after the results.", "values": {"band_gap_eV": 3.44, "gap_type": "direct", "valence_top_at": "Γ", "conduction_bottom_at": "Γ", "least_direct_gap_eV": 3.44, "sizes_of_the_largest_moments_within_atomic_spheres_μB": {"Cu": 0.71}}, "structure": {"cell": {"a": 13.092, "b": 11.524, "c": 12.188, "beta": 111.05}, "sites": [["N", "8f", 0.0955, 0.2374, 0.2201], ["H", "8f", 0.0136, 0.3376, 0.6622], ["H", "8f", 0.0208, 0.3564, 0.4651], ["H", "8f", 0.1076, 0.1879, 0.7978], ["H", "8f", 0.157, 0.1935, 0.3954], ["H", "8f", 0.2249, 0.0646, 0.9586], ["H", "8f", 0.206, 0.4442, 0.6253], ["Cu", "4e", 0, 0.3568, 0.25], ["C", "8f", 0.0321, 0.2921, 0.0175], ["C", "8f", 0.0359, 0.2802, 0.907], ["C", "8f", 0.0991, 0.2222, 0.1105], ["C", "8f", 0.1049, 0.1967, 0.8853], ["C", "8f", 0.1621, 0.1775, 0.3098], ["C", "8f", 0.1706, 0.1274, 0.9741], ["C", "8f", 0.1707, 0.1386, 0.0896], ["C", "8f", 0.175, 0.4892, 0.3203], ["C", "8f", 0.2382, 0.0985, 0.2975], ["C", "8f", 0.2423, 0.0766, 0.188], ["O", "8f", 0.0928, 0.4774, 0.2242], ["O", "8f", 0.1881, 0.4336, 0.4114]], "relaxed_in": "r²SCAN+rVV10", "starting_structure": "a measured one from the Crystallography Open Database"}, "ground_state": {"method": "r²SCAN+rVV10", "program": "dft", "energy_above_hull_meV_per_atom": 228, "band_gap_eV": 1.72, "magnetic_order": "ferromagnetic", "kind_of_order_is_decided_in_this_method": false}, "notes_on_the_results": {"notes": ["Both edges belong to the majority spin.", "The remaining notes are on the crystal's structure and ground state.", "The crystal's relaxation moved far from the starting structure.", "Its cell's c ends 8% shorter than in the measured structure from which it began. The calculation leaves out thermal and zero-point expansion.", "The magnetic order is undecided, since the lowest states are too close to rank with confidence."]}, "run_times": {"this_property": ["HSE06 single point with band energies (78 atoms, 9 k-points, bands at 7 k-points, spin-polarised): 77 s on 32 vCPUs (AMD EPYC)."]}}